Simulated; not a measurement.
{"formula": "RbRuO4", "space_group": "I4_1/a", "property": "electric field gradients and quadrupole couplings", "method": {"name": "r²SCAN", "program": "dft", "known_error": "In our tests on 74 crystals, none a known magnet or with a U, 83 quadrupole couplings lay typically 10% from the measured ones, but small ones can be far off, and in four salts with nearly degenerate d orbitals Fe's Mössbauer splittings were mostly 1.6 to 3 times too large."}, "notes": ["The gradients are for atoms at rest. Vzz is the tensor's principal value of largest size. A coupling is the size of eQVzz/h, for the isotope's tabulated quadrupole moment Q (Stone, IAEA, INDC(NDS)-0833, 2021).", "The gradients are those of the magnetic state, whose order, uneven filling of the orbitals or slight distortion can give a site a gradient or an asymmetry that the structure's symmetry forbids. Where it makes a site's atoms differ, the largest is given. An NQR line leaves out the hyperfine field of that order, which would split it.", "The remaining notes are on the crystal's structure and ground state.", "r²SCAN can choose the wrong magnetic order, or give one to a crystal that really has none."], "caution": "Some of these results are doubtful; see the notes after them.", "structure": {"origin_choice": 2, "cell": {"a": 5.843, "c": 13.138}, "sites": [["Rb", "4a", 0, 0.25, 0.125], ["Ru", "4b", 0, 0.25, 0.625], ["O", "16f", 0.1109, 0.0286, 0.6964]], "relaxed_in": "r²SCAN", "starting_structure": "a calculated one from the Alexandria database"}, "values": {"sites": {"Rb": {"Vzz_1e21_V_per_m2": -0.57, "asymmetry": 0.01, "Vzz_axis": "along c", "isotope": "87Rb", "quadrupole_coupling_size_MHz": 1.84, "highest_NQR_line_MHz": 0.919}, "Ru": {"Vzz_1e21_V_per_m2": -13.3, "asymmetry": 0.0, "isotope": "101Ru", "quadrupole_coupling_size_MHz": 148, "highest_NQR_line_MHz": 44.3}, "O": {"Vzz_1e21_V_per_m2": 7.72, "asymmetry": 0.96, "isotope": "17O", "quadrupole_coupling_size_MHz": 4.78, "highest_NQR_line_MHz": 1.27}}}, "ground_state": {"method": "r²SCAN", "program": "dft", "energy_above_hull_meV_per_atom": 0, "magnetic_order": "antiferromagnetic"}, "notes_on_the_results": {"notes": ["Where the asymmetry is near 1, Vzz's sign and axis say little.", "The remaining notes are on the crystal's structure and ground state.", "Without a U, the gap in r²SCAN of a compound with moments on an open d shell can be several times too narrow.", "The ground state leaves out spin–orbit coupling, which is strong on Ru, and can change or remove the moments, and with them the order and any gap."]}, "run_times": {"this_property": ["r²SCAN single point with electric field gradients (12 atoms, 192 k-points, spin-polarised): 27 s on 16 vCPUs (AMD EPYC)."]}}